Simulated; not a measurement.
{"formula": "TaW", "space_group": "Fd-3m", "property": "plasma frequency and Fermi velocity", "method": {"name": "r²SCAN", "program": "The DFT code and BoltzTraP2 26.3.1", "known_error": "In our tests on 28 metals, its plasma frequencies missed the measured ones by 13% in the median and were mostly too high, most of all in the magnets Fe and FeSn, at 1.7 and 2.6 times the measured."}, "notes": ["BoltzTraP2 interpolated the bands from 120 irreducible k-points. The sums over the Fermi surface are at 300 K, without spin–orbit coupling. The plasma frequency is Drude's, unscreened. All electrons are taken to have one mean free path λ, which isn't calculated. Correlations that make electrons heavier are left out."], "structure": {"origin_choice": 2, "cell": {"a": 6.449}, "sites": [["Ta", "8a", 0.125, 0.125, 0.125], ["W", "8b", 0.375, 0.375, 0.375]], "relaxed_in": "r²SCAN", "starting_structure": "an ordered model of a disordered alloy, made by putting other elements into a structure from the Materials Project or the Crystallography Open Database and relaxing it with the learned potential PET-OMat"}, "values": {"plasma_frequency_eV": 7.86, "rms_fermi_velocity_1e5_m_per_s": 7.39, "resistivity_times_mean_free_path_1e-16_ohm_m2": 6.43}, "ground_state": {"method": "r²SCAN", "program": "dft", "energy_above_hull_meV_per_atom": 39, "magnetic_order": "none"}, "notes_on_the_results": {"notes": ["The remaining notes are on the crystal's structure and ground state.", "The crystal lies 39 meV per atom above another structure of this formula, one from OQMD in space group Imma."]}, "run_times": {"this_property": ["r²SCAN single point with band energies, 3 runs (4 atoms, 9×9×9 k-mesh): from 5 s (bands at 47 k-points) to 8 s (bands at 320 k-points) on 4 vCPUs (AMD EPYC), summing to 20 s.", "BoltzTraP2, band interpolation and Boltzmann transport, 2 runs (4 atoms, 5 bands): 11 s (120 irreducible k-points) and 12 s (47 irreducible k-points) on 4 vCPUs (AMD EPYC).", "Together these used 2.9 vCPU-minutes."]}}